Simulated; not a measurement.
{"formula": "Bi2ZnO4", "space_group": "C2/m", "property": "shifts of the vibrations at Γ with pressure", "method": {"name": "harmonic modes at Γ, from force constants by displacements in r²SCAN+rVV10, in cells with 2% less and more volume, with the shape and atoms relaxed", "program": "The DFT code, with our own scripts for the modes and their slopes", "known_error": "In our tests on 14 insulators without moments, half of 62 measured slopes, all under 10 cm⁻¹ per GPa, were met within 0.4, and nine in ten within 1.1."}, "notes": ["A Grüneisen parameter is −d ln ν/d ln V, and a slope is that times the frequency over the bulk modulus, both at zero pressure and 0 K.", "A line whose frequency is imaginary or zero is given no shift.", "Under 50 cm⁻¹ neither a Grüneisen parameter nor a slope counts as a value, since a small error in the forces can change them much.", "In our tests, two codes' Grüneisen parameters differed by up to 0.15 for lines above 170 cm⁻¹, and mostly by up to 0.4 for those from 90 to 150, and none under 90 was compared. For a line near 90 cm⁻¹ that pressure softens fast, they were −5.9 and −4.4.", "Polar modes are taken at their transverse frequencies.", "The cell's angles change too, so the axes' changes needn't add up to the volume's.", "A negative frequency is an imaginary one.", "The vibrations are calculated without spin–orbit coupling, which can shift them with such heavy atoms.", "The remaining notes are on the crystal's structure and ground state.", "The gap of an oxide of Zn, Cd, In or tetravalent Sn in r²SCAN+rVV10 is often half the real one.", "With spin–orbit coupling a gap in r²SCAN+rVV10 is usually too narrow, so it needn't be nearer the real one than the gap without."], "caution": "Some of these results are doubtful; see the notes after them.", "structure": {"cell": {"a": 10.201, "b": 3.371, "c": 13.038, "beta": 112.34}, "sites": [["Bi", "4i", 0.2123, 0, 0.3657], ["Bi", "4i", 0.3422, 0, 0.1346], ["Zn", "2a", 0, 0, 0], ["Zn", "2c", 0, 0, 0.5], ["O", "4i", 0.0098, 0, 0.8529], ["O", "4i", 0.1547, 0, 0.6522], ["O", "4i", 0.3411, 0, 0.9696], ["O", "4i", 0.3744, 0, 0.53]], "relaxed_in": "r²SCAN+rVV10", "starting_structure": "a guess, made by putting other elements into a structure that a learned potential had relaxed, and scaling its cell"}, "values": {"highest_mode_slope_cm-1_per_GPa": -1.3, "highest_mode_gruneisen_parameter": -0.11, "least_gruneisen_parameter_of_modes_from_50_cm-1": -0.5, "modes": [{"frequency_cm-1": -8, "symmetry": "Au", "allowed_in": "infrared", "gruneisen_parameter": null, "slope_cm-1_per_GPa": null, "kinetic_energy_and_motion": "Bi 74%, Zn 17%"}, {"frequency_cm-1": 34, "symmetry": "Bu", "allowed_in": "infrared", "gruneisen_parameter": null, "slope_cm-1_per_GPa": null, "kinetic_energy_and_motion": "Bi 73%"}, {"frequency_cm-1": 35, "symmetry": "Au", "allowed_in": "infrared", "gruneisen_parameter": null, "slope_cm-1_per_GPa": null, "kinetic_energy_and_motion": "Zn 69%, O 25%; stretches Zn–O"}, {"frequency_cm-1": 39, "symmetry": "Bg", "allowed_in": "Raman", "gruneisen_parameter": null, "slope_cm-1_per_GPa": null, "kinetic_energy_and_motion": "Bi 98%"}, {"frequency_cm-1": 46, "symmetry": "Bg", "allowed_in": "Raman", "gruneisen_parameter": null, "slope_cm-1_per_GPa": null, "kinetic_energy_and_motion": "Bi 98%"}, {"frequency_cm-1": 51, "symmetry": "Bu", "allowed_in": "infrared", "gruneisen_parameter": 6.2, "slope_cm-1_per_GPa": 6.3, "kinetic_energy_and_motion": "Bi 79%"}, {"frequency_cm-1": 77, "symmetry": "Au", "allowed_in": "infrared", "gruneisen_parameter": 7.2, "slope_cm-1_per_GPa": 11.0, "kinetic_energy_and_motion": "Zn 85%; stretches Zn–O"}, {"frequency_cm-1": 83, "symmetry": "Ag", "allowed_in": "Raman", "gruneisen_parameter": 0.1, "slope_cm-1_per_GPa": 0.1, "kinetic_energy_and_motion": "Bi 96%"}, {"frequency_cm-1": 96, "symmetry": "Ag", "allowed_in": "Raman", "gruneisen_parameter": 1.2, "slope_cm-1_per_GPa": 2.4, "kinetic_energy_and_motion": "Bi 96%"}, {"frequency_cm-1": 115, "symmetry": "Au", "allowed_in": "infrared", "gruneisen_parameter": 1.3, "slope_cm-1_per_GPa": 2.9, "kinetic_energy_and_motion": "O 67%, Bi 19%"}, {"frequency_cm-1": 121, "symmetry": "Au", "allowed_in": "infrared", "gruneisen_parameter": 2.3, "slope_cm-1_per_GPa": 5.4, "kinetic_energy_and_motion": "O 79%, Bi 17%"}, {"frequency_cm-1": 131, "symmetry": "Bu", "allowed_in": "infrared", "gruneisen_parameter": 1.7, "slope_cm-1_per_GPa": 4.3, "kinetic_energy_and_motion": "Zn 84%"}, {"frequency_cm-1": 133, "symmetry": "Bu", "allowed_in": "infrared", "gruneisen_parameter": 0.9, "slope_cm-1_per_GPa": 2.4, "kinetic_energy_and_motion": "Zn 73%, Bi 20%"}, {"frequency_cm-1": 134, "symmetry": "Ag", "allowed_in": "Raman", "gruneisen_parameter": 0.7, "slope_cm-1_per_GPa": 1.9, "kinetic_energy_and_motion": "Bi 87%"}, {"frequency_cm-1": 144, "symmetry": "Ag", "allowed_in": "Raman", "gruneisen_parameter": 1.0, "slope_cm-1_per_GPa": 2.9, "kinetic_energy_and_motion": "Bi 92%"}, {"frequency_cm-1": 154, "symmetry": "Bu", "allowed_in": "infrared", "gruneisen_parameter": 1.7, "slope_cm-1_per_GPa": 5.1, "kinetic_energy_and_motion": "O 53%, Zn 42%; stretches Zn–O"}, {"frequency_cm-1": 177, "symmetry": "Bu", "allowed_in": "infrared", "gruneisen_parameter": 1.2, "slope_cm-1_per_GPa": 4.2, "kinetic_energy_and_motion": "O 50%, Zn 43%; stretches Zn–O"}, {"frequency_cm-1": 240, "symmetry": "Ag", "allowed_in": "Raman", "gruneisen_parameter": 0.17, "slope_cm-1_per_GPa": 0.8, "kinetic_energy_and_motion": "O 90%; stretches Zn–O"}, {"frequency_cm-1": 267, "symmetry": "Bu", "allowed_in": "infrared", "gruneisen_parameter": -0.03, "slope_cm-1_per_GPa": -0.1, "kinetic_energy_and_motion": "O 47%, Zn 34%, Bi 19%"}, {"frequency_cm-1": 270, "symmetry": "Ag", "allowed_in": "Raman", "gruneisen_parameter": 0.9, "slope_cm-1_per_GPa": 4.8, "kinetic_energy_and_motion": "O 95%; stretches Zn–O"}, {"frequency_cm-1": 279, "symmetry": "Bu", "allowed_in": "infrared", "gruneisen_parameter": 0.18, "slope_cm-1_per_GPa": 1.0, "kinetic_energy_and_motion": "O 43%, Zn 36%, Bi 20%"}, {"frequency_cm-1": 279, "symmetry": "Bg", "allowed_in": "Raman", "gruneisen_parameter": -0.01, "slope_cm-1_per_GPa": 0.0, "kinetic_energy_and_motion": "O 100%; stretches Zn–O"}, {"frequency_cm-1": 311, "symmetry": "Bg", "allowed_in": "Raman", "gruneisen_parameter": 0.76, "slope_cm-1_per_GPa": 4.7, "kinetic_energy_and_motion": "O 99%; stretches Zn–O"}, {"frequency_cm-1": 355, "symmetry": "Bg", "allowed_in": "Raman", "gruneisen_parameter": -0.22, "slope_cm-1_per_GPa": -1.5, "kinetic_energy_and_motion": "O 98%"}, {"frequency_cm-1": 362, "symmetry": "Bg", "allowed_in": "Raman", "gruneisen_parameter": 0.07, "slope_cm-1_per_GPa": 0.5, "kinetic_energy_and_motion": "O 98%"}, {"frequency_cm-1": 370, "symmetry": "Ag", "allowed_in": "Raman", "gruneisen_parameter": -0.23, "slope_cm-1_per_GPa": -1.7, "kinetic_energy_and_motion": "O 96%"}, {"frequency_cm-1": 383, "symmetry": "Bu", "allowed_in": "infrared", "gruneisen_parameter": -0.5, "slope_cm-1_per_GPa": -3.8, "kinetic_energy_and_motion": "O 84%; stretches Zn–O"}, {"frequency_cm-1": 392, "symmetry": "Au", "allowed_in": "infrared", "gruneisen_parameter": 0.01, "slope_cm-1_per_GPa": 0.1, "kinetic_energy_and_motion": "O 99%"}, {"frequency_cm-1": 394, "symmetry": "Au", "allowed_in": "infrared", "gruneisen_parameter": -0.01, "slope_cm-1_per_GPa": -0.1, "kinetic_energy_and_motion": "O 99%"}, {"frequency_cm-1": 396, "symmetry": "Bu", "allowed_in": "infrared", "gruneisen_parameter": -0.23, "slope_cm-1_per_GPa": -1.8, "kinetic_energy_and_motion": "O 91%"}, {"frequency_cm-1": 416, "symmetry": "Ag", "allowed_in": "Raman", "gruneisen_parameter": 0.49, "slope_cm-1_per_GPa": 4.0, "kinetic_energy_and_motion": "O 95%"}, {"frequency_cm-1": 438, "symmetry": "Bu", "allowed_in": "infrared", "gruneisen_parameter": -0.43, "slope_cm-1_per_GPa": -3.7, "kinetic_energy_and_motion": "O 94%; stretches Zn–O"}, {"frequency_cm-1": 458, "symmetry": "Ag", "allowed_in": "Raman", "gruneisen_parameter": -0.5, "slope_cm-1_per_GPa": -4.5, "kinetic_energy_and_motion": "O 99%"}, {"frequency_cm-1": 479, "symmetry": "Ag", "allowed_in": "Raman", "gruneisen_parameter": -0.19, "slope_cm-1_per_GPa": -1.8, "kinetic_energy_and_motion": "O 99%"}, {"frequency_cm-1": 492, "symmetry": "Bu", "allowed_in": "infrared", "gruneisen_parameter": 0.26, "slope_cm-1_per_GPa": 2.5, "kinetic_energy_and_motion": "O 87%; stretches Zn–O"}, {"frequency_cm-1": 493, "symmetry": "Ag", "allowed_in": "Raman", "gruneisen_parameter": 0.04, "slope_cm-1_per_GPa": 0.4, "kinetic_energy_and_motion": "O 98%"}, {"frequency_cm-1": 512, "symmetry": "Ag", "allowed_in": "Raman", "gruneisen_parameter": 0.37, "slope_cm-1_per_GPa": 3.8, "kinetic_energy_and_motion": "O 98%; stretches Zn–O"}, {"frequency_cm-1": 517, "symmetry": "Bu", "allowed_in": "infrared", "gruneisen_parameter": -0.26, "slope_cm-1_per_GPa": -2.6, "kinetic_energy_and_motion": "O 96%"}, {"frequency_cm-1": 584, "symmetry": "Bu", "allowed_in": "infrared", "gruneisen_parameter": -0.11, "slope_cm-1_per_GPa": -1.3, "kinetic_energy_and_motion": "O 90%"}], "bulk_modulus_GPa": 51, "percent_change_of_axes_for_1_percent_of_volume": {"a": 0.24, "b": 0.17, "c": 0.55}}, "ground_state": {"method": "r²SCAN+rVV10", "program": "dft", "energy_above_hull_meV_per_atom": 84, "magnetic_order": "none"}, "notes_on_the_results": {"notes": ["The line at 35 cm⁻¹ would turn imaginary within the range of volume, so its slope holds only close to the relaxed crystal.", "The lowest frequency is too near zero to tell whether the crystal would distort, since for such a vibration a real one under 50 cm⁻¹ can't be told from an imaginary one.", "Its harmonic spectrum, by frozen waves, has a mode of 8i cm⁻¹ at Γ, so the crystal may distort at 0 K, and all of this is for the undistorted structure.", "The remaining notes are on the crystal's structure and ground state.", "The crystal's relaxation moved far from the starting structure.", "Another structure of this formula, one built by analogy with a form of ZnSb₂O₄, in space group P4_2/mbc, lies 30 meV per atom below the crystal."]}, "run_times": {"this_property": ["r²SCAN+rVV10 relaxation in a fixed cell, 7 runs (14 atoms, 225 k-points): from 9 s (1 step) to 26 s (6 steps) on 16 vCPUs (AMD EPYC), summing to 2.2 min.", "r²SCAN+rVV10 finite-difference Γ-point phonons with their ground state, 3 runs (14 atoms, 80 k-points): 54 s to 2.6 min each on 16 vCPUs, summing to 4.5 min.", "Together these used 1.8 vCPU-hours."]}}